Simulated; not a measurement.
{"formula": "TlPaVO5", "space_group": "C2/c", "property": "relaxed structure and formation energy", "method": {"name": "r²SCAN", "program": "dft", "known_error": "On compounds of Pa to Cm in our tests, with or without rVV10, it missed over 50 measured formation enthalpies by 0.07 to 0.08 eV per atom and 147 volumes by 2.2% on average. Its competing phases and elements may have used any of our builds. Put on one zero, their energies agreed within 0.13 meV per atom in nine of ten, but about one magnetic run in fifty ended in another state."}, "notes": ["A learned potential took the relaxation's first steps, and DFT finished it. No distortion of lower symmetry was looked for, except any that an order of spins or orbitals brings, so the crystal may be unstable against one.", "The values with spin–orbit coupling rest on a further run, with no atom moved and the spins started along c. All the others leave it out. With Pa to Cm we haven't tested the coupling's effect on the formation energy against measurement, and it can differ much between functionals and between programs.", "The hull is built from a list of measured and predicted phases of these elements, in the same method. Most of those were relaxed by a learned potential and then loosely by DFT, which in a few left the potential's cell as it was.", "In our tests the cohesive energies of 22 transition metals missed by 0.4 eV per atom on average, and a compound carries its elements' errors in proportion.", "In our tests the cohesive energies of Th to Cm missed by up to 1 eV per atom.", "Without spin–orbit coupling, which lowers free atoms of Tl, Pb, Bi and Po, the cohesive energy is too high.", "A label such as O1 counts that element's sites, in the structure's order.", "Our list of phases has no other structure of this formula, so none was compared.", "Few compounds of Pa have been made, so a missing competing phase is likelier than usual.", "Protactinium has no stable isotope, so this crystal is radioactive.", "r²SCAN can choose the wrong magnetic order, or give one to a crystal that really has none."], "caution": "Some of these results are doubtful; see the notes after them.", "values": {"formation_energy_eV_per_atom": -2.775, "energy_above_hull_meV_per_atom": 90, "cohesive_energy_eV_per_atom": 6.19, "band_gap_eV": 0.3, "gap_is_direct": true, "least_direct_gap_eV": 0.3, "density_g_per_cm3": 6.86, "volume_Å3_per_atom": 17.13, "magnetic_order": "ferromagnetic", "kind_of_order_is_decided_in_this_method": true, "net_moment_μB_per_formula_unit": 1.0, "formation_energy_with_spin_orbit_eV_per_atom": -2.766, "band_gap_with_spin_orbit_eV": 0.29, "dimensions_of_bonding": 3, "is_polar": false, "nearest_neighbours_Å": {"V–O": 1.78, "Pa–O": 2.13, "Tl–O": 2.64}, "neighbours": {"Tl": "7 O at 2.64 to 3.05 Å", "Pa": "6 O (2 at 2.13, 2 at 2.21 and 2 at 2.22 Å) [PaO₆ octahedron, angles 83 to 97°]", "V": "4 O (2 at 1.78 and 2 at 1.80 Å) [VO₄ tetrahedron, angles 103 to 116°]", "O1": "2 Pa at 2.13 Å (142° apart) and 1 Tl at 2.64 Å", "O2": "1 V at 1.80 Å, 1 Pa at 2.21 Å and 2 Tl at 2.90 and 3.05 Å", "O3": "1 V at 1.78 Å, 1 Pa at 2.22 Å and 1 Tl at 2.83 Å"}, "shortest_distances_of_other_pairs_Å": {"Tl–V": 3.58, "Pa–V": 3.71, "Tl–Pa": 3.8}, "lowest_mixture_of_other_formulas": [{"formula": "Tl4V2O7", "space_group": "P-3m1", "share_of_atoms": 0.406, "formation_energy_eV_per_atom": -1.869, "structure_is_from": "the Materials Project"}, {"formula": "PaVO4", "space_group": "P2/c", "share_of_atoms": 0.375, "formation_energy_eV_per_atom": -3.371, "structure_is_from": "our own calculations"}, {"formula": "Pa2O5", "space_group": "R-3m", "share_of_atoms": 0.219, "formation_energy_eV_per_atom": -3.848, "structure_is_from": "our own calculations"}], "energy_above_that_mixture_meV_per_atom": 90}, "structure": {"cell": {"a": 7.661, "b": 10.018, "c": 8.05, "beta": 117.5}, "sites": [["Tl", "4e", 0, 0.3322, 0.25], ["Pa", "4a", 0, 0, 0], ["V", "4e", 0, 0.6891, 0.25], ["O", "4e", 0, 0.0686, 0.25], ["O", "8f", 0.0815, 0.2024, 0.6218], ["O", "8f", 0.196, 0.4214, 0.8868]], "relaxed_in": "r²SCAN", "before_relaxation": {"source": "a calculated one from the Alexandria database", "space_group": "C2/c", "cell": {"a": 7.82, "b": 10.105, "c": 8.148, "beta": 117.86}, "sites": [["Tl", "4e", 0, 0.3311, 0.25], ["Pa", "4a", 0, 0, 0], ["V", "4e", 0, 0.6881, 0.25], ["O", "4e", 0, 0.0651, 0.25], ["O", "8f", 0.0797, 0.2016, 0.6191], ["O", "8f", 0.1996, 0.4244, 0.8832]]}}, "notes_on_the_results": {"notes": ["Through its 7 O, Tl shares edges with 2 Tl, 4 Pa and 1 V, and corners with 4 V. Through its 6 O, Pa shares edges with 4 Tl, and corners with 2 Pa (Pa–O–Pa 142°) and 4 V. Through its 4 O, V shares an edge with 1 Tl, and corners with 4 Tl and 4 Pa.", "The formation energy is relative to hcp Tl, tetragonal Pa, bcc V and O₂ molecules.", "The band gap is direct, at the zone-boundary point k = (0, 1, 0). Both edges of the gap belong to the majority spin. The conduction bands are as low at a point near k = (0.17, 1, −0.29), to within 0.01 eV. Here k is in the reciprocal axes of the conventional cell.", "Spin–orbit coupling changes the gap by at most a third, and on average narrows the direct gaps by under a third of the least one, so the bands are taken not to be inverted by it.", "Without a U, the gap in r²SCAN of a compound with moments on an open d shell can be several times too narrow."]}, "run_times": {"relaxation_and_ground_state": ["The learned potential PET-OMat, first guess at the structure, which DFT may not use (16 atoms): 9 s on 4 vCPUs (Intel Xeon).", "r²SCAN single point, 2 runs (16 atoms): 15 s (84 k-points, light settings) and 34 s (36 k-points, spin-polarised) on 4 vCPUs (Intel Xeon).", "r²SCAN single point, 20 runs (spin-polarised): from 8 s (16 atoms, 84 k-points, light settings) to 4.7 min (64 atoms, 72 k-points) on 16 vCPUs, summing to 13 min.", "r²SCAN relaxation (16 atoms, 84 k-points, spin-polarised, 8 steps): 47 s on 16 vCPUs (Intel Xeon).", "r²SCAN single point with band energies, 3 runs (16 atoms, spin-polarised): from 12 s (45 k-points, bands at 16 k-points) to 43 s (288 k-points, bands at 28 k-points) on 16 vCPUs, summing to 86 s.", "r²SCAN+SOC single point with band energies, 2 runs (16 atoms, 45 k-points): 31 s (bands at 16 k-points) and 37 s (with a search for the band edges over many further k-points) on 16 vCPUs.", "Together these used 4.5 vCPU-hours."]}}